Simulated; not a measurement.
{"formula": "KLi2Au2As2", "space_group": "R-3m", "property": "optical response and colour of a metal", "method": {"name": "r²SCAN", "program": "dft", "known_error": "In our tests on 21 metals, its reflectance near 633 nm missed the measured one by 4 percentage points in the median, but by 19 to 28 in copper, TiN and AuAl₂, and in an earlier test by 38 in VN."}, "notes": ["The spectrum is that of independent particles, without local fields or spin–orbit coupling. The free electrons' damping isn't calculated, but taken as 0.1 eV. The transitions between bands are smeared by 0.1 eV, and their lifetimes, which would smooth peaks and dips, are left out.", "A reflectance is a flat surface's at normal incidence, and the colour is that of its mirror reflection in daylight. They and ε are means over polarisations. The film is free-standing and has that mean ε, and the sunlight is AM1.5G. The sphere is far smaller than the wavelength, and a value for a range is a mean over photon energy. The dip is the lowest clear local minimum from 390 to 750 nm, and its place is only rough.", "r²SCAN puts the filled d bands of Au too high, so any transitions from them begin too low, in a true metal by some tenths of an eV.", "The lowest plasmon is taken as the first energy at which ε₁ rises through zero with an ε₂ under 2, or under 5 if that zero is sharp. The strongest peak of energy loss can lie far higher. Over 8 eV ε₁ often grazes zero, so the plasmon can be many eV wide, and another zero could have counted. Its energy hasn't been tested against measurement."], "structure": {"cell": {"a": 4.356, "c": 26.824}, "sites": [["K", "3a", 0, 0, 0], ["Li", "6c", 0, 0, 0.1414], ["Au", "6c", 0, 0, 0.436], ["As", "6c", 0, 0, 0.2433]], "relaxed_in": "r²SCAN", "starting_structure": "a guess, made by putting other elements into another crystal's structure, and relaxing or resizing it with learned potentials"}, "values": {"unscreened_plasma_energy_of_free_electrons_eV": 3.97, "least_unscreened_plasma_energy_over_polarisations_eV": 0.16, "polarisation_of_plasmon_and_onset": "across c", "lowest_plasmon_eV": 12.25, "interband_onset_eV": null, "reflectance_percent": {"450 nm": 26, "550 nm": 37, "633 nm": 39, "650 nm": 39}, "permittivity_at_633_nm": {"ε1": 2.1, "ε2": 7.8}, "dip_in_reflectance": {"wavelength_nm": 450, "reflectance_percent": 26}, "interband_ε2": {"0.5 eV": 2.4, "0.75 eV": 0.58, "1 eV": 6.2, "1.25 eV": 15, "1.5 eV": 12, "2 eV": 7.7, "3 eV": 5.3, "5 eV": 9.2}, "colour_CIELAB": {"L*": 67, "a*": 0, "b*": 14, "C*": 14}, "sunlight_absorbed_by_an_opaque_piece_percent": 59, "daylight_through_a_10_nm_film_percent": 53, "width_of_hyperbolic_range_eV": 0.3, "absorption_of_a_small_sphere_in_water_um2_per_um3": {"400 to 700 nm": 20, "700 to 1350 nm": 6.8}, "mean_interband_ε2_from_800_to_2500_nm": 7.0}, "ground_state": {"method": "r²SCAN", "program": "dft", "energy_above_hull_meV_per_atom": 0, "magnetic_order": "none"}, "notes_on_the_results": {"notes": ["The free electrons' plasma energy is 3.97 eV (4.9 across c and 0.2 along c). The plasmon is given for light polarised across c, where the crystal conducts best. That polarisation's ε₁ first rises through zero at 0.99 eV, but with an ε₂ of 11 that is too damped to count as a plasmon. The lowest zero that is sharp, or has little loss, is the plasmon at 12.25 eV.", "Up to 8 eV, the mean ε₂ of the transitions between bands has local peaks of 15 at 1.3 eV and 10 at 4.8 eV. For light polarised across c, the ε₂ of the transitions between bands is already over 1 at 0.3 eV, the lowest energy that is looked at, so no onset is given. But it falls under 1 higher up. Counting only energies below 5 eV, it stays there longest from 0.49 eV, and that stretch ends at 0.76 eV. A clear window, in which it stays under 1 just above the plasmon, is looked for only where the plasmon lies under 5 eV.", "At 633 nm, by axis, ε is −1.4 + 10i across c and 9.0 + 2.4i along c. Depending on the polarisation, it reflects 46% across c and 26% along c, a contrast of 20 points.", "Between 0.5 and 5 eV, a small sphere of it in water absorbs with its most prominent peak at 2.44 eV, where its cross-section for each volume is 25 μm² per μm³ and ε is −0.57 + 6.4i for the polarisation that absorbs most. By 5 eV that cross-section has risen further, to 54. The sphere's plasmon needs ε₁ near −3.5 and a small ε₂.", "From 0.58 eV to 0.88 eV the crystal is hyperbolic: ε₁ is negative for one polarisation and positive for another, and in both larger in size than ε₂. The loss matters least at 0.63 eV, where ε is −42 + 9.4i across c and 3.3 + 0.76i along c. Its lower end is set by the positive ε₁, and just beyond it ε is 2.3 + 2.6i along c. Its upper end is set by the negative ε₁, and just beyond it ε is −6.7 + 7.7i across c."]}, "run_times": {"this_property": ["r²SCAN single point with independent-particle optics (7 atoms, 400 k-points, 85 bands, k·p interpolation between the k-points): 50 s on 4 vCPUs (Intel Xeon)."]}}